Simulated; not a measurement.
{"formula": "GaGePo", "space_group": "R-3m", "property": "one free layer's structure and bands, and the energy to peel it off the crystal", "method": {"name": "r²SCAN+rVV10, with HSE06 for the gap that is marked so", "program": "dft", "known_error": "In our tests its exfoliation energies lay within the wide scatter of measurements for three crystals and 35% under the one measurement for a fourth, the gaps of 11 monolayers were on average a fifth narrower than tunnelling spectra give on a substrate (which itself narrows them), and the ionisation energies of three dichalcogenides were within 0.15 eV of the usual values on a substrate, so that with the narrow gaps their affinities came out 0.4 to 0.6 eV too large, while wide-gap BN's ionisation energy was 1.5 eV too small. Those tests were all without HSE06."}, "notes": ["Here k is in the reciprocal vectors of the layer's cell.", "The layer's other figures leave out spin–orbit coupling.", "The layer was relaxed with about 14 Å of vacuum between its images, keeping its symmetry, and wasn't tested for distortions or unstable vibrations. Its cell is converged to about 0.3% by its stress, with any steps made between relaxations in fixed cells.", "The space group and the ground state are the bulk crystal's, as are the sizes of the errors in the later notes, though their warnings about the method hold for the layer too.", "The remaining notes are on the crystal's structure and ground state.", "Nearly all the compounds of Po from which the hull is built are copies of like elements' compounds, so a missing competing phase is likelier than usual."], "caution": "Some of these results are doubtful; see the notes after them.", "structure": {"free_layer": {"layer_group_in_its_standard_setting": "p-3m1", "cell": {"a": 4.123, "b": 4.123, "gamma": 120.0}, "columns": ["element", "x", "y", "height_Å"], "atoms": [["Ga", 0.3333, 0.6667, -2.815], ["Ga", 0.6667, 0.3333, 2.815], ["Ge", 0.3333, 0.6667, -0.388], ["Ge", 0.6667, 0.3333, 0.388], ["Po", 0.0, 0.0, -4.159], ["Po", 0.0, 0.0, 4.159]], "relaxed_in": "r²SCAN+rVV10"}, "bulk_crystal": {"cell": {"a": 4.13, "c": 35.462}, "sites": [["Ga", "6c", 0, 0, 0.246], ["Ge", "6c", 0, 0, 0.1775], ["Po", "6c", 0, 0, 0.3828]], "relaxed_in": "r²SCAN+rVV10", "starting_structure": "a guess, made by putting other elements into another crystal's structure, with its cell estimated from like compounds, by learned potentials and a fit to DFT's volumes"}}, "values": {"exfoliation_energy_meV_per_Å2": 17.2, "exfoliation_energy_meV_per_atom": 42, "layer_band_gap_eV": 0.8, "layer_gap_is_direct": null, "layer_least_direct_gap_eV": 0.82, "layer_least_direct_gap_at": "Γ", "layer_band_gap_hse06_eV": 1.15, "layer_band_gap_with_spin_orbit_eV": 0.17, "layer_ionisation_energy_eV": 4.81, "layer_electron_affinity_eV": 4.0, "layer_magnetic_order": "none", "layer_thickness_between_outermost_nuclei_Å": 8.32, "layer_strain_when_freed_percent": -0.2, "layer_spacing_in_the_crystal_Å": 11.82, "shortest_contact_between_layers_Å": 4.24}, "ground_state": {"method": "r²SCAN+rVV10", "program": "dft", "energy_above_hull_meV_per_atom": 14, "magnetic_order": "none"}, "notes_on_the_results": {"notes": ["The layer's gap comes out indirect, with its valence top at a point near k = (0.05, 0.03) and its conduction bottom at Γ, but by under 0.1 eV, too little for the method to settle.", "In HSE06, by the DFT code, at the same positions and without spin–orbit coupling, the layer's gap is 1.15 eV, direct or nearly so. The crystal's gap in HSE06 is 0.16 eV.", "In the DFT code's r²SCAN+rVV10, the layer's gap is 0.17 eV with spin–orbit coupling and 0.80 eV without. The gaps alone don't show whether it has inverted the bands.", "The shortest contact between the crystal's layers is Po–Po, which may be partly a chemical bond, unlike those in the van der Waals crystals of our tests.", "The remaining notes are on the crystal's structure and ground state.", "The ground state's bands, in r²SCAN+rVV10, touch or overlap only slightly, and that functional can close a real gap."]}, "run_times": {"this_property": ["r²SCAN+rVV10 single point, 4 runs (6 atoms, 1,176 k-points): 14 to 43 s each on 16 vCPUs, summing to 2.2 min.", "r²SCAN+rVV10 single point, 3 runs (6 atoms, cell with vacuum): from 19 s (36 k-points) to 29 s (196 k-points) on 4 vCPUs (Intel Xeon), summing to 68 s.", "r²SCAN+rVV10 relaxation in a fixed cell, 3 runs (6 atoms, 196 k-points, cell with vacuum): from 21 s (3 steps) to 43 s (5 steps) on 16 vCPUs (Intel Xeon), summing to 93 s.", "r²SCAN+rVV10 single point with band energies, 2 runs (6 atoms, 64 k-points, bands at 71 k-points, cell with vacuum): 10 to 11 s each on 16 vCPUs (Intel Xeon).", "r²SCAN+rVV10 single point with band energies, 2 runs (6 atoms, 64 k-points, bands at 17 k-points, cell with vacuum): 15 to 30 s each on 4 vCPUs (Intel Xeon).", "HSE06 single point with band energies, 4 runs (6 atoms): from 34 s to 63 s (both of those: 100 k-points, bands at 3 k-points) on 16 vCPUs (Intel Xeon), summing to 3.1 min.", "r²SCAN+rVV10+SOC single point with band energies, 2 runs (6 atoms, 36 k-points, cell with vacuum): 27 s (with a search for the band edges over many further k-points) and 34 s (bands at 11 k-points) on 16 vCPUs.", "Together these used 2.3 vCPU-hours."]}}